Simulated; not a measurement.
{"material": "amorphous Sc₀.₇Nb₀.₃O₁.₈ on Si", "family": "amorphous insulators on silicon, germanium and other cubic channels", "design": {"channel": "Si", "host": "Sc", "guest": "Nb", "share": 0.3, "nitrogen": 0}, "what": "one periodic stack of amorphous Sc₀.₇Nb₀.₃O₁.₈ and Si(001), with two interfaces", "formula": "Nb12Sc28O88Si88", "method": "A stack is periodic, with two abrupt interfaces on Si(001), and has no native oxide, interlayer, hydrogen or fixed charge. The insulator has just enough extra anions to take the electrons of the faces' cut bonds. The insulator was melted and quenched between the faces by the learned potential PET-MAD, with every mass set to 25 u, under restraints that keep the channel whole, its back bonds free of anions, the anions apart and the film unpolarised. Then r²SCAN relaxed it for up to about eight steps at one k-point, with the channel's inner planes held, and lined up the two sides by the potentials at their atoms. The insulator's edges are medians over 6 cells of the glass alone, which PET-MAD quenched and r²SCAN relaxed. They are from PBE0 with 1/ε∞ of exact exchange, in one snapshot of PET-MAD's zero-point and 300 K vibrations. The channel's edges are HSE06's at r²SCAN's lattice, with the valence edge raised as spin–orbit coupling raises r²SCAN's. The code is our DFT code, but for the channel's lattice and spin–orbit shift and the glass's ε∞, which are VASP's.", "check_against_measurements": {"summary": "This method failed its check, against internal photoemission from one group on 12 channels and photoemission from seven groups on silicon. Between channels, a change in the insulator's conduction edge over the channel's valence edge was 0.68 eV off (root mean square), where 0.5 was allowed and predicting no change gives 0.70. A change of insulator was 0.69 eV off for electrons, against 0.64, and 0.87 for holes, against 0.92. Without silica, both were about twice as far off as predicting no change. Against internal photoemission, the conduction edges of insulators other than silica lay 0.5 eV too low on silicon, on average, and 0.5 eV too high on germanium. Barriers for holes were 0.7 eV too high on average, and Al₂O₃'s and HfO₂'s on silicon 0.9 to 2.3 eV too high. Nine of the alloy channels weren't compared, SiGe among them. The channel's gap, which the barrier for electrons subtracts, is unchecked, as are the density, the permittivity and the bonds.", "properties": {}}, "caveats": ["The potential feels no long-range field, and it sets where the ions near the interface end up, and so the interface's dipole. Melting eight pairs again in r²SCAN moved their mean barriers by up to 0.7 eV, and the standard errors leave that out.", "A stack has a gap if r²SCAN gives it over 0.3 eV at its one k-point. The others are averaged in, and the mean is unsound if they are the majority.", "By our own rule, a cell is partly crystallised if its cations' strongest Bragg peak is over half a perfect crystal's. Glassy ones have 0.15 to 0.4 of it, and some lie between.", "The hybrid's gaps of these glasses can miss those of real films by about 2 eV either way. Silica's is 9.9 eV against a measured 8.9 (Afanas'ev and Stesmans, 2000)."], "against_photoemission": "This very pair wasn't compared. In the check's Sc₂O₃ on Si, the insulator's conduction edge over the channel's valence edge is 0.33 eV below one group's measured value, and the barrier for holes is 0.51 eV above what follows from that group's gap of the insulator. This design may miss by another amount.", "this_stack": {"electron_barrier_ev": 0.504, "hole_barrier_ev": 3.828, "r2scan_gap_at_one_k_point_ev": 0.262}, "mean_of_all_stacks": {"electron_barrier_ev": 0.519, "hole_barrier_ev": 3.813, "percent_with_a_gap": 80.0}, "partly_crystallised": false, "strongest_bragg_peak_of_the_cations": 0.224, "mean_atom_of_the_channel_faces": {"bonds_to_insulator_anions": 2.0, "bonds_to_insulator_cations": 0.0, "bonds_along_the_face": 0.0, "share_with_under_four_bonds": 0.0}, "largest_force_left_ev_angstrom": 0.296, "quench_ps": 14.7, "structure_from_learned_potential": {"lattice_angstrom": [[10.88, 0.0, 0.0], [0.0, 10.88, 0.0], [0.0, 0.0, 29.608]], "sites_fractional": [["Si", 0.9775, 0.9881, 0.4579], ["Si", 0.2679, 0.2749, 0.4637], ["Si", 0.9649, 0.4851, 0.4591], ["Si", 0.2629, 0.7726, 0.4605], ["Si", 0.4734, 0.978, 0.4562], ["Si", 0.7744, 0.2612, 0.4633], ["Si", 0.4679, 0.4899, 0.4644], ["Si", 0.7727, 0.776, 0.4646], ["Si", 0.1222, 0.3798, 0.4175], ["Si", 0.3677, 0.1286, 0.4149], ["Si", 0.1221, 0.8782, 0.414], ["Si", 0.3655, 0.6242, 0.4146], ["Si", 0.621, 0.3761, 0.4208], ["Si", 0.8726, 0.1277, 0.4118], ["Si", 0.6258, 0.8733, 0.4156], ["Si", 0.8655, 0.6294, 0.4143], ["Si", 0.0031, 0.2519, 0.3685], ["Si", 0.2472, 0.0019, 0.3678], ["Si", 0.9993, 0.7489, 0.3685], ["Si", 0.2457, 0.4991, 0.3682], ["Si", 0.501, 0.2516, 0.3702], ["Si", 0.7473, 0.9994, 0.3678], ["Si", 0.4994, 0.7469, 0.3692], ["Si", 0.743, 0.4981, 0.3697], ["Si", 0.125, 0.125, 0.3215], ["Si", 0.375, 0.375, 0.3215], ["Si", 0.125, 0.625, 0.3215], ["Si", 0.375, 0.875, 0.3215], ["Si", 0.625, 0.125, 0.3215], ["Si", 0.875, 0.375, 0.3215], ["Si", 0.625, 0.625, 0.3215], ["Si", 0.875, 0.875, 0.3215], ["Si", 0.0, 0.0, 0.2756], ["Si", 0.25, 0.25, 0.2756], ["Si", 0.0, 0.5, 0.2756], ["Si", 0.25, 0.75, 0.2756], ["Si", 0.5, 0.0, 0.2756], ["Si", 0.75, 0.25, 0.2756], ["Si", 0.5, 0.5, 0.2756], ["Si", 0.75, 0.75, 0.2756], ["Si", 0.125, 0.375, 0.2297], ["Si", 0.375, 0.125, 0.2297], ["Si", 0.125, 0.875, 0.2297], ["Si", 0.375, 0.625, 0.2297], ["Si", 0.625, 0.375, 0.2297], ["Si", 0.875, 0.125, 0.2297], ["Si", 0.625, 0.875, 0.2297], ["Si", 0.875, 0.625, 0.2297], ["Si", 0.0, 0.25, 0.1837], ["Si", 0.25, 0.0, 0.1837], ["Si", 0.0, 0.75, 0.1837], ["Si", 0.25, 0.5, 0.1837], ["Si", 0.5, 0.25, 0.1837], ["Si", 0.75, 0.0, 0.1837], ["Si", 0.5, 0.75, 0.1837], ["Si", 0.75, 0.5, 0.1837], ["Si", 0.125, 0.125, 0.1378], ["Si", 0.375, 0.375, 0.1378], ["Si", 0.125, 0.625, 0.1378], ["Si", 0.375, 0.875, 0.1378], ["Si", 0.625, 0.125, 0.1378], ["Si", 0.875, 0.375, 0.1378], ["Si", 0.625, 0.625, 0.1378], ["Si", 0.875, 0.875, 0.1378], ["Si", 0.0014, 0.9989, 0.0897], ["Si", 0.2519, 0.2509, 0.0928], ["Si", 0.0058, 0.4959, 0.0909], ["Si", 0.2554, 0.7452, 0.0904], ["Si", 0.5051, 0.9973, 0.091], ["Si", 0.7541, 0.2474, 0.0891], ["Si", 0.5034, 0.4991, 0.0915], ["Si", 0.7502, 0.7524, 0.0932], ["Si", 0.142, 0.3803, 0.0436], ["Si", 0.3785, 0.1254, 0.0484], ["Si", 0.1358, 0.8735, 0.045], ["Si", 0.3846, 0.6242, 0.0431], ["Si", 0.6335, 0.3809, 0.0446], ["Si", 0.8797, 0.1243, 0.0398], ["Si", 0.6366, 0.8792, 0.0438], ["Si", 0.875, 0.6248, 0.0499], ["Si", 0.0362, 0.2342, 0.0009], ["Si", 0.2397, 0.0231, 0.9999], ["Si", 0.9907, 0.7568, 0.0055], ["Si", 0.2986, 0.474, 0.9929], ["Si", 0.4956, 0.2585, 0.004], ["Si", 0.7869, 0.9656, 0.9917], ["Si", 0.5255, 0.7411, 0.9994], ["Si", 0.7341, 0.5356, 0.9993], ["O", 0.2997, 0.3428, 0.7836], ["Sc", 0.3116, 0.1842, 0.8306], ["O", 0.4521, 0.2526, 0.6666], ["Sc", 0.2894, 0.114, 0.6597], ["Sc", 0.7546, 0.481, 0.8915], ["Nb", 0.9848, 0.0013, 0.6442], ["Nb", 0.1058, 0.748, 0.7353], ["O", 0.086, 0.0976, 0.6778], ["O", 0.4922, 0.5654, 0.5105], ["O", 0.3958, 0.0025, 0.619], ["Sc", 0.0802, 0.2289, 0.7458], ["O", 0.7853, 0.5474, 0.7544], ["O", 0.3446, 0.7212, 0.607], ["O", 0.4234, 0.1246, 0.7743], ["O", 0.8807, 0.6293, 0.5882], ["Nb", 0.0296, 0.658, 0.8967], ["Nb", 0.5379, 0.352, 0.6265], ["Sc", 0.871, 0.2266, 0.8272], ["O", 0.0517, 0.3926, 0.7818], ["O", 0.1897, 0.1102, 0.7848], ["O", 0.0059, 0.3024, 0.9547], ["O", 0.8838, 0.3651, 0.872], ["O", 0.6745, 0.5732, 0.837], ["Sc", 0.0525, 0.2894, 0.6373], ["O", 0.2915, 0.9881, 0.5446], ["O", 0.2032, 0.2035, 0.6044], ["O", 0.5067, 0.6997, 0.6848], ["O", 0.7675, 0.7547, 0.6501], ["O", 0.7531, 0.1918, 0.5109], ["O", 0.6602, 0.5643, 0.5853], ["Sc", 0.2238, 0.8216, 0.5692], ["O", 0.2193, 0.6391, 0.7797], ["O", 0.1318, 0.122, 0.9886], ["Nb", 0.4061, 0.9186, 0.9064], ["Nb", 0.784, 0.4757, 0.6139], ["O", 0.9419, 0.4032, 0.591], ["O", 0.6268, 0.4599, 0.6632], ["O", 0.0321, 0.1615, 0.8618], ["O", 0.2207, 0.2338, 0.5144], ["O", 0.5707, 0.9402, 0.6863], ["O", 0.3956, 0.3576, 0.9816], ["Sc", 0.7808, 0.1221, 0.5701], ["Sc", 0.0525, 0.0224, 0.8188], ["O", 0.9759, 0.6829, 0.7694], ["Nb", 0.462, 0.0716, 0.5647], ["O", 0.9498, 0.1425, 0.6043], ["O", 0.9859, 0.33, 0.6969], ["O", 0.377, 0.3733, 0.4784], ["Sc", 0.2606, 0.784, 0.8289], ["Sc", 0.4884, 0.6304, 0.5717], ["Nb", 0.0583, 0.5333, 0.566], ["O", 0.0383, 0.6829, 0.9601], ["O", 0.0972, 0.5161, 0.8733], ["O", 0.4046, 0.8069, 0.7842], ["O", 0.9876, 0.5527, 0.508], ["O", 0.1125, 0.7838, 0.8706], ["O", 0.545, 0.0047, 0.8918], ["O", 0.2095, 0.7426, 0.5104], ["O", 0.0241, 0.0474, 0.5045], ["Sc", 0.0585, 0.3224, 0.8934], ["Sc", 0.5888, 0.1813, 0.7938], ["O", 0.3992, 0.7666, 0.875], ["O", 0.952, 0.1254, 0.7776], ["Sc", 0.9576, 0.487, 0.7327], ["O", 0.5916, 0.3944, 0.9043], ["O", 0.5458, 0.6055, 0.7653], ["O", 0.8761, 0.8829, 0.4705], ["Sc", 0.1417, 0.0895, 0.5512], ["O", 0.8727, 0.3727, 0.473], ["Sc", 0.324, 0.9797, 0.7636], ["Sc", 0.3968, 0.4292, 0.8958], ["Sc", 0.5997, 0.2081, 0.9011], ["Nb", 0.3763, 0.3392, 0.7276], ["O", 0.5384, 0.3314, 0.7501], ["O", 0.3809, 0.8645, 0.4676], ["O", 0.7041, 0.311, 0.6021], ["O", 0.576, 0.7965, 0.5858], ["O", 0.7239, 0.1203, 0.855], ["O", 0.3844, 0.5414, 0.8435], ["Sc", 0.2442, 0.5915, 0.6491], ["Sc", 0.9505, 0.6887, 0.6498], ["O", 0.8939, 0.8608, 0.988], ["O", 0.4811, 0.2314, 0.8519], ["O", 0.6171, 0.0663, 0.5883], ["O", 0.5159, 0.0368, 0.5045], ["O", 0.7282, 0.3056, 0.7999], ["O", 0.4184, 0.4675, 0.6046], ["Sc", 0.4216, 0.8491, 0.6592], ["O", 0.0735, 0.5965, 0.6933], ["O", 0.2606, 0.7365, 0.6957], ["O", 0.3442, 0.4932, 0.703], ["O", 0.8069, 0.5032, 0.9541], ["O", 0.6253, 0.6346, 0.9842], ["O", 0.2844, 0.5202, 0.9416], ["O", 0.1075, 0.6732, 0.6032], ["O", 0.8267, 0.9245, 0.5835], ["Sc", 0.6485, 0.458, 0.7829], ["O", 0.448, 0.2448, 0.5731], ["O", 0.8469, 0.5362, 0.6695], ["O", 0.0976, 0.9374, 0.5998], ["O", 0.2961, 0.9861, 0.9506], ["O", 0.74, 0.7401, 0.5167], ["O", 0.2397, 0.2505, 0.703], ["O", 0.8886, 0.9263, 0.8457], ["Nb", 0.7396, 0.9499, 0.8724], ["O", 0.1999, 0.4885, 0.5374], ["Sc", 0.8033, 0.6954, 0.8043], ["Sc", 0.3911, 0.6609, 0.7381], ["Nb", 0.7441, 0.7753, 0.5819], ["O", 0.2469, 0.3286, 0.8704], ["O", 0.8753, 0.6566, 0.8711], ["Sc", 0.5196, 0.6827, 0.8297], ["O", 0.1514, 0.8754, 0.778], ["O", 0.477, 0.8186, 0.9563], ["O", 0.7392, 0.7866, 0.7443], ["O", 0.7569, 0.9747, 0.9366], ["O", 0.0176, 0.8384, 0.6861], ["O", 0.6654, 0.8143, 0.8427], ["O", 0.3165, 0.9701, 0.6984], ["Nb", 0.7124, 0.9428, 0.7165], ["Sc", 0.2074, 0.4744, 0.8172], ["O", 0.558, 0.1795, 0.9644], ["Sc", 0.2841, 0.3492, 0.5688], ["Sc", 0.6758, 0.6434, 0.7007], ["O", 0.8335, 0.0126, 0.6769], ["O", 0.6852, 0.0445, 0.7639], ["O", 0.162, 0.4389, 0.619], ["O", 0.3013, 0.9789, 0.8533]]}, "structure_after_r2scan": {"lattice_angstrom": [[10.88, 0.0, 0.0], [0.0, 10.88, 0.0], [0.0, 0.0, 29.608]], "sites_fractional": [["Si", 0.974, 0.9862, 0.4571], ["Si", 0.2696, 0.2694, 0.4617], ["Si", 0.9636, 0.4809, 0.458], ["Si", 0.2619, 0.7671, 0.4591], ["Si", 0.4706, 0.974, 0.4553], ["Si", 0.7696, 0.2627, 0.4582], ["Si", 0.4657, 0.4855, 0.4629], ["Si", 0.7711, 0.7743, 0.4643], ["Si", 0.1223, 0.3769, 0.4175], ["Si", 0.3686, 0.1257, 0.4136], ["Si", 0.1208, 0.8767, 0.4146], ["Si", 0.3649, 0.6209, 0.4138], ["Si", 0.6184, 0.3778, 0.419], ["Si", 0.8714, 0.1255, 0.4106], ["Si", 0.6249, 0.8718, 0.4158], ["Si", 0.865, 0.628, 0.4146], ["Si", 0.0023, 0.2508, 0.3679], ["Si", 0.2458, 0.9994, 0.3674], ["Si", 0.9984, 0.7484, 0.3684], ["Si", 0.2446, 0.4969, 0.3675], ["Si", 0.5003, 0.2508, 0.3692], ["Si", 0.7462, 0.9971, 0.3672], ["Si", 0.4986, 0.7458, 0.3689], ["Si", 0.7432, 0.4983, 0.3689], ["Si", 0.125, 0.125, 0.3215], ["Si", 0.375, 0.375, 0.3215], ["Si", 0.125, 0.625, 0.3215], ["Si", 0.375, 0.875, 0.3215], ["Si", 0.625, 0.125, 0.3215], ["Si", 0.875, 0.375, 0.3215], ["Si", 0.625, 0.625, 0.3215], ["Si", 0.875, 0.875, 0.3215], ["Si", 0.0, 0.0, 0.2756], ["Si", 0.25, 0.25, 0.2756], ["Si", 0.0, 0.5, 0.2756], ["Si", 0.25, 0.75, 0.2756], ["Si", 0.5, 0.0, 0.2756], ["Si", 0.75, 0.25, 0.2756], ["Si", 0.5, 0.5, 0.2756], ["Si", 0.75, 0.75, 0.2756], ["Si", 0.125, 0.375, 0.2297], ["Si", 0.375, 0.125, 0.2297], ["Si", 0.125, 0.875, 0.2297], ["Si", 0.375, 0.625, 0.2297], ["Si", 0.625, 0.375, 0.2297], ["Si", 0.875, 0.125, 0.2297], ["Si", 0.625, 0.875, 0.2297], ["Si", 0.875, 0.625, 0.2297], ["Si", 0.0, 0.25, 0.1837], ["Si", 0.25, 0.0, 0.1837], ["Si", 0.0, 0.75, 0.1837], ["Si", 0.25, 0.5, 0.1837], ["Si", 0.5, 0.25, 0.1837], ["Si", 0.75, 0.0, 0.1837], ["Si", 0.5, 0.75, 0.1837], ["Si", 0.75, 0.5, 0.1837], ["Si", 0.125, 0.125, 0.1378], ["Si", 0.375, 0.375, 0.1378], ["Si", 0.125, 0.625, 0.1378], ["Si", 0.375, 0.875, 0.1378], ["Si", 0.625, 0.125, 0.1378], ["Si", 0.875, 0.375, 0.1378], ["Si", 0.625, 0.625, 0.1378], ["Si", 0.875, 0.875, 0.1378], ["Si", 0.0022, 0.9978, 0.0904], ["Si", 0.2523, 0.2503, 0.0923], ["Si", 0.0039, 0.4964, 0.0913], ["Si", 0.2535, 0.7473, 0.0906], ["Si", 0.5028, 0.0004, 0.0903], ["Si", 0.7518, 0.2484, 0.0893], ["Si", 0.501, 0.5, 0.0912], ["Si", 0.7485, 0.7532, 0.0931], ["Si", 0.1361, 0.3777, 0.0441], ["Si", 0.3771, 0.1276, 0.0455], ["Si", 0.1348, 0.8748, 0.0439], ["Si", 0.3798, 0.6257, 0.043], ["Si", 0.6284, 0.3795, 0.044], ["Si", 0.8785, 0.1224, 0.0419], ["Si", 0.6318, 0.8789, 0.0434], ["Si", 0.8721, 0.6236, 0.0499], ["Si", 0.0321, 0.229, 0.0021], ["Si", 0.2381, 0.0234, 0.9977], ["Si", 0.9864, 0.7577, 0.0065], ["Si", 0.2841, 0.4789, 0.9951], ["Si", 0.4873, 0.2673, 0.0003], ["Si", 0.7862, 0.9668, 0.9952], ["Si", 0.5219, 0.7395, 0.9989], ["Si", 0.7289, 0.5339, 0.0005], ["O", 0.2881, 0.3328, 0.7835], ["Sc", 0.3089, 0.1778, 0.8308], ["O", 0.4519, 0.2345, 0.6669], ["Sc", 0.2607, 0.0825, 0.658], ["Sc", 0.7454, 0.4844, 0.892], ["Nb", 0.9625, 0.9837, 0.6379], ["Nb", 0.1033, 0.7366, 0.734], ["O", 0.0649, 0.0846, 0.674], ["O", 0.4906, 0.5594, 0.5097], ["O", 0.3906, 0.9834, 0.6208], ["Sc", 0.0677, 0.1981, 0.7413], ["O", 0.7794, 0.5284, 0.7555], ["O", 0.3347, 0.7032, 0.6071], ["O", 0.4126, 0.1269, 0.7618], ["O", 0.8702, 0.612, 0.5892], ["Nb", 0.034, 0.6455, 0.8992], ["Nb", 0.5241, 0.3346, 0.6258], ["Sc", 0.8804, 0.2356, 0.8208], ["O", 0.0248, 0.3594, 0.7825], ["O", 0.1861, 0.0964, 0.7847], ["O", 0.9884, 0.2964, 0.9567], ["O", 0.8663, 0.3586, 0.8723], ["O", 0.6744, 0.5822, 0.8359], ["Sc", 0.0397, 0.2696, 0.6354], ["O", 0.2942, 0.9673, 0.5449], ["O", 0.1908, 0.1871, 0.6014], ["O", 0.4953, 0.6741, 0.684], ["O", 0.7521, 0.7327, 0.6547], ["O", 0.7362, 0.1942, 0.5054], ["O", 0.6529, 0.5628, 0.5855], ["Sc", 0.2164, 0.8041, 0.5691], ["O", 0.2089, 0.6116, 0.7748], ["O", 0.1309, 0.1232, 0.9851], ["Nb", 0.4098, 0.9168, 0.9042], ["Nb", 0.773, 0.4646, 0.6141], ["O", 0.9271, 0.3866, 0.5899], ["O", 0.6208, 0.4442, 0.6601], ["O", 0.0321, 0.1626, 0.8594], ["O", 0.2251, 0.2187, 0.5119], ["O", 0.5576, 0.9172, 0.6867], ["O", 0.3888, 0.3716, 0.9787], ["Sc", 0.765, 0.1457, 0.5659], ["Sc", 0.052, 0.0123, 0.8221], ["O", 0.9713, 0.6681, 0.7674], ["Nb", 0.4629, 0.0483, 0.5663], ["O", 0.9274, 0.1295, 0.6028], ["O", 0.9784, 0.3133, 0.6952], ["O", 0.3758, 0.3688, 0.4782], ["Sc", 0.2702, 0.7288, 0.828], ["Sc", 0.4775, 0.6189, 0.5709], ["Nb", 0.048, 0.5158, 0.5655], ["O", 0.0337, 0.6816, 0.9614], ["O", 0.0795, 0.4958, 0.8736], ["O", 0.3988, 0.7887, 0.7793], ["O", 0.9806, 0.5469, 0.5081], ["O", 0.1296, 0.7589, 0.8712], ["O", 0.5508, 0.0005, 0.8933], ["O", 0.2116, 0.7306, 0.5093], ["O", 0.0162, 0.0465, 0.5045], ["Sc", 0.0446, 0.3133, 0.8963], ["Sc", 0.5844, 0.1703, 0.7853], ["O", 0.423, 0.7694, 0.8678], ["O", 0.9473, 0.0995, 0.7777], ["Sc", 0.9473, 0.4671, 0.7315], ["O", 0.574, 0.3991, 0.8934], ["O", 0.5394, 0.5881, 0.7649], ["O", 0.8747, 0.8802, 0.4713], ["Sc", 0.1476, 0.0732, 0.5472], ["O", 0.8722, 0.3675, 0.4718], ["Sc", 0.3166, 0.9663, 0.7649], ["Sc", 0.3725, 0.4412, 0.899], ["Sc", 0.599, 0.212, 0.8952], ["Nb", 0.3688, 0.3063, 0.7288], ["O", 0.5319, 0.3308, 0.7491], ["O", 0.3788, 0.8601, 0.4665], ["O", 0.69, 0.3019, 0.598], ["O", 0.5668, 0.7861, 0.585], ["O", 0.7377, 0.1174, 0.8551], ["O", 0.331, 0.5512, 0.8464], ["Sc", 0.2326, 0.568, 0.6492], ["Sc", 0.9411, 0.6753, 0.6505], ["O", 0.8901, 0.8601, 0.9874], ["O", 0.4871, 0.2068, 0.8427], ["O", 0.6248, 0.046, 0.5855], ["O", 0.5085, 0.0304, 0.5047], ["O", 0.7267, 0.2886, 0.7928], ["O", 0.4075, 0.4497, 0.6025], ["Sc", 0.4071, 0.8265, 0.6612], ["O", 0.0635, 0.5801, 0.6918], ["O", 0.2546, 0.7129, 0.6945], ["O", 0.3333, 0.4622, 0.7011], ["O", 0.7959, 0.4947, 0.9544], ["O", 0.6221, 0.633, 0.9835], ["O", 0.255, 0.5253, 0.9437], ["O", 0.0975, 0.6557, 0.6019], ["O", 0.8449, 0.8839, 0.5932], ["Sc", 0.6418, 0.4475, 0.7885], ["O", 0.4426, 0.2215, 0.5745], ["O", 0.8397, 0.5158, 0.6693], ["O", 0.0998, 0.9309, 0.6001], ["O", 0.297, 0.9842, 0.9487], ["O", 0.7376, 0.7404, 0.5175], ["O", 0.2309, 0.2231, 0.7009], ["O", 0.9087, 0.9237, 0.8585], ["Nb", 0.7534, 0.957, 0.8768], ["O", 0.1873, 0.4673, 0.5362], ["Sc", 0.813, 0.6834, 0.8046], ["Sc", 0.3821, 0.6261, 0.7364], ["Nb", 0.7341, 0.7541, 0.5828], ["O", 0.2468, 0.3201, 0.8723], ["O", 0.8807, 0.6524, 0.8725], ["Sc", 0.5448, 0.7201, 0.8192], ["O", 0.1508, 0.8529, 0.7792], ["O", 0.4705, 0.8092, 0.9542], ["O", 0.7177, 0.7658, 0.7489], ["O", 0.7558, 0.9903, 0.9408], ["O", 0.0132, 0.8217, 0.6854], ["O", 0.6872, 0.8267, 0.8396], ["O", 0.2957, 0.9462, 0.6998], ["Nb", 0.7014, 0.9166, 0.7152], ["Sc", 0.1864, 0.455, 0.817], ["O", 0.545, 0.1969, 0.9575], ["Sc", 0.276, 0.3307, 0.5672], ["Sc", 0.6635, 0.6196, 0.7028], ["O", 0.825, 0.989, 0.6779], ["O", 0.6748, 0.0234, 0.7609], ["O", 0.1492, 0.4194, 0.6176], ["O", 0.3151, 0.9889, 0.8522]]}, "definitions": "The barrier for holes is the channel's valence edge less the insulator's, and that for electrons is the insulator's conduction edge less the channel's. By our own rule, the glass's valence edge passes over one filled level for every 20 anions, which in oxides usually puts it 0.2 to 0.7 eV under the highest, and with nitrogen can put it further. Its conduction edge passes over up to as many empty levels that are spread over fewer than ten atoms.", "run_times": ["r²SCAN and HSE06 on the channel's crystal in our DFT code (8 atoms): 26 s on 16 vCPUs (Intel Xeon).", "melt, quench and vibrations of the glass with PET-MAD, 6 runs (101 atoms): 1,791 to 2,035 s each on 4 vCPUs (AMD EPYC).", "r²SCAN relaxation of the glass in our DFT code, 6 runs (101 atoms): 154 to 974 s each on 16 vCPUs (AMD EPYC, Intel Xeon).", "levels of the glass in our DFT code, once with HSE06 and twice with dielectric-dependent PBE0, 6 runs (101 atoms): 238 to 1,320 s each on 16 vCPUs (AMD EPYC, Intel Xeon).", "melt and quench of the insulator on the channel with PET-MAD, 10 runs (216 atoms): 394 to 1,164 s each on 16 vCPUs (AMD EPYC, Intel Xeon).", "r²SCAN relaxation of the stack in our DFT code, 10 runs (216 atoms): 135 to 239 s each on 16 vCPUs (AMD EPYC, Intel Xeon)."]}